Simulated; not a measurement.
{"formula": "Mg5InSn6", "space_group": "Immm", "property": "Bader charges", "method": {"name": "r²SCAN, with Bader's analysis of the density", "program": "our DFT code", "known_error": "In our tests on over 100 crystals, our DFT code's and VASP's mean charges of an element differed by 0.01 e in the median, and by about 0.3 e at most, in perchlorates, where our DFT code's match a calculation with all the electrons."}, "notes": ["Sites are numbered by element in the order of the structure's list, and are given only where an element's atoms differ by 0.05 e or more.", "A Bader charge is not an oxidation state: in a salt it's usually smaller, and in an alloy it also counts how the atoms share the space.", "Our own script averages the atoms' charges, and gives any maximum of the density on a bond between two like atoms of a non-metal or metalloid to those atoms.", "Electrons between the atoms, as in an electride, count as an atom's unless the density has a maximum there.", "The values leave out spin–orbit coupling.", "The remaining notes are on the crystal's structure and ground state.", "r²SCAN puts grey tin, the reference for Sn, about 0.1 eV per atom too far below white tin, the metal (against the real difference in Mehl et al., arXiv:2010.07168). So a metal's formation energy can be about 0.1 eV too high for each Sn atom, as our fit to measured intermetallics also finds, with a wide scatter. That changes its energy above the hull only where elemental Sn is a competing phase."], "values": {"mean_charges_e": {"Mg": 1.47, "In": -0.21, "Sn": -1.19}, "charges_of_unlike_sites_e": {"Sn1": -1.15, "Sn2": -1.21}, "mean_basin_volumes_Å3": {"Mg": 8.0, "In": 27.3, "Sn": 36.8}}, "structure": {"cell": {"a": 4.836, "b": 8.728, "c": 13.664}, "sites": [["Mg", "2a", 0, 0, 0], ["Mg", "4i", 0, 0, 0.3428], ["Mg", "4j", 0.5, 0, 0.1738], ["In", "2d", 0.5, 0, 0.5], ["Sn", "4h", 0, 0.2662, 0.5], ["Sn", "8l", 0, 0.2411, 0.1695]], "relaxed_in": "r²SCAN", "starting_structure": "a calculated one from the Alexandria database"}, "ground_state": {"method": "r²SCAN", "program": "our DFT code", "energy_above_hull_meV_per_atom": 122, "magnetic_order": "none"}, "notes_on_the_results": {"notes": ["The remaining notes are on the crystal's structure and ground state.", "The crystal's relaxation began in space group C2/m with 12 atoms in the primitive cell, and ended within 0.03 Å of the higher symmetry of space group Immm."]}, "run_times": {"this_property": ["Our DFT code, r²SCAN single point with Bader charges (12 atoms, 300 k-points): 31 s on 4 vCPUs (AMD EPYC)."]}}